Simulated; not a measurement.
{"formula": "C4H12BKO12Sr", "space_group": "P1", "property": "electric field gradients and quadrupole couplings", "method": {"name": "r²SCAN+rVV10", "program": "dft", "known_error": "In our tests on 74 crystals, 83 quadrupole couplings of various elements lay typically 10% from the measured ones, and within 25% four times in five, though small ones can be far off."}, "notes": ["The gradients are for atoms at rest. Vzz is the tensor's principal value of largest size. A coupling is the size of eQVzz/h, for the isotope's tabulated quadrupole moment Q (Stone, IAEA, INDC(NDS)-0833, 2021). A site's number counts its element's sites in the structure's order.", "Our tests had no ²H. Where water or a CH₃, NH₃ or NH₄ group turns, a measured coupling is an average, and can be far smaller.", "The remaining notes are on the crystal's structure and ground state.", "The gap in r²SCAN+rVV10 is typically 20 to 30% too narrow, by our tests."], "caution": "Some of these results are doubtful; see the notes after them.", "structure": {"cell": {"a": 6.381, "b": 6.748, "c": 7.044, "alpha": 83.58, "beta": 73.29, "gamma": 75.94}, "sites": [["K", "1a", -0.0043, 0.0019, -0.0025], ["Sr", "1a", 0.3028, 0.4438, 0.1847], ["H", "1a", 0.0132, 0.7061, 0.723], ["H", "1a", 0.1225, 0.8542, 0.4184], ["H", "1a", 0.2246, 0.1017, 0.549], ["H", "1a", 0.3685, 0.89, 0.5892], ["H", "1a", 0.4797, 0.0238, 0.0085], ["H", "1a", 0.5181, 0.8896, 0.1905], ["H", "1a", 0.5756, 0.2024, 0.6861], ["H", "1a", 0.6183, 0.6329, 0.3975], ["H", "1a", 0.7045, 0.0041, 0.5832], ["H", "1a", 0.8285, 0.3869, 0.6942], ["H", "1a", 0.8387, 0.2712, 0.38], ["H", "1a", 0.9215, 0.7571, 0.4285], ["B", "1a", 0.8024, 0.483, 0.1463], ["C", "1a", 0.2039, 0.4005, 0.7325], ["C", "1a", 0.6, 0.6684, 0.7767], ["C", "1a", 0.7867, 0.4923, 0.8132], ["C", "1a", 0.9961, 0.5669, 0.8162], ["O", "1a", 0.0595, 0.7856, 0.3379], ["O", "1a", 0.2167, 0.9588, 0.5815], ["O", "1a", 0.2436, 0.3643, 0.5529], ["O", "1a", 0.3172, 0.3051, 0.848], ["O", "1a", 0.4233, 0.7201, 0.9099], ["O", "1a", 0.5025, 0.0314, 0.1371], ["O", "1a", 0.6008, 0.6102, 0.2695], ["O", "1a", 0.6402, 0.7533, 0.602], ["O", "1a", 0.7252, 0.1364, 0.6064], ["O", "1a", 0.7283, 0.3906, 0.9996], ["O", "1a", 0.9269, 0.3315, 0.2596], ["O", "1a", 0.9632, 0.6026, 0.0165]], "relaxed_in": "r²SCAN+rVV10", "starting_structure": "a measured one from the Crystallography Open Database"}, "values": {"sites": {"K": {"Vzz_1e21_V_per_m2": 1.84, "asymmetry": 0.99, "isotope": "39K", "quadrupole_coupling_size_MHz": 2.68, "highest_NQR_line_MHz": 1.54}, "Sr": {"Vzz_1e21_V_per_m2": 4.41, "asymmetry": 0.29, "isotope": "87Sr", "quadrupole_coupling_size_MHz": 32.6, "highest_NQR_line_MHz": 5.39}, "H1": {"Vzz_1e21_V_per_m2": 2.6, "asymmetry": 0.07, "isotope": "2H", "quadrupole_coupling_size_MHz": 0.18, "highest_NQR_line_MHz": 0.138}, "H2": {"Vzz_1e21_V_per_m2": 3.08, "asymmetry": 0.13, "isotope": "2H", "quadrupole_coupling_size_MHz": 0.213, "highest_NQR_line_MHz": 0.166}, "H3": {"Vzz_1e21_V_per_m2": 3.65, "asymmetry": 0.09, "isotope": "2H", "quadrupole_coupling_size_MHz": 0.252, "highest_NQR_line_MHz": 0.195}, "H4": {"Vzz_1e21_V_per_m2": 3.4, "asymmetry": 0.13, "isotope": "2H", "quadrupole_coupling_size_MHz": 0.235, "highest_NQR_line_MHz": 0.184}, "H5": {"Vzz_1e21_V_per_m2": 4.25, "asymmetry": 0.1, "isotope": "2H", "quadrupole_coupling_size_MHz": 0.293, "highest_NQR_line_MHz": 0.227}, "H6": {"Vzz_1e21_V_per_m2": 3.47, "asymmetry": 0.14, "isotope": "2H", "quadrupole_coupling_size_MHz": 0.24, "highest_NQR_line_MHz": 0.188}, "H7": {"Vzz_1e21_V_per_m2": 3.32, "asymmetry": 0.14, "isotope": "2H", "quadrupole_coupling_size_MHz": 0.23, "highest_NQR_line_MHz": 0.18}, "H8": {"Vzz_1e21_V_per_m2": 3.75, "asymmetry": 0.08, "isotope": "2H", "quadrupole_coupling_size_MHz": 0.259, "highest_NQR_line_MHz": 0.2}, "H9": {"Vzz_1e21_V_per_m2": 3.83, "asymmetry": 0.12, "isotope": "2H", "quadrupole_coupling_size_MHz": 0.265, "highest_NQR_line_MHz": 0.206}, "H10": {"Vzz_1e21_V_per_m2": 2.57, "asymmetry": 0.04, "isotope": "2H", "quadrupole_coupling_size_MHz": 0.178, "highest_NQR_line_MHz": 0.135}, "H11": {"Vzz_1e21_V_per_m2": 3.38, "asymmetry": 0.07, "isotope": "2H", "quadrupole_coupling_size_MHz": 0.234, "highest_NQR_line_MHz": 0.179}, "H12": {"Vzz_1e21_V_per_m2": 3.65, "asymmetry": 0.12, "isotope": "2H", "quadrupole_coupling_size_MHz": 0.252, "highest_NQR_line_MHz": 0.197}, "B": {"Vzz_1e21_V_per_m2": 0.64, "asymmetry": 0.3, "Vzz_axis": "at 88° to its shortest bond (to O)", "isotope": "11B", "quadrupole_coupling_size_MHz": 0.627, "highest_NQR_line_MHz": 0.318}, "C1": {"Vzz_1e21_V_per_m2": 4.17, "asymmetry": 0.4}, "C2": {"Vzz_1e21_V_per_m2": 4.2, "asymmetry": 0.45}, "C3": {"Vzz_1e21_V_per_m2": 3.29, "asymmetry": 0.46}, "C4": {"Vzz_1e21_V_per_m2": 3.13, "asymmetry": 0.35}, "O1": {"Vzz_1e21_V_per_m2": -13.1, "asymmetry": 0.88, "isotope": "17O", "quadrupole_coupling_size_MHz": 8.1, "highest_NQR_line_MHz": 2.19}, "O2": {"Vzz_1e21_V_per_m2": -13.0, "asymmetry": 0.82, "isotope": "17O", "quadrupole_coupling_size_MHz": 8.05, "highest_NQR_line_MHz": 2.19}, "O3": {"Vzz_1e21_V_per_m2": -13.1, "asymmetry": 0.55, "isotope": "17O", "quadrupole_coupling_size_MHz": 8.12, "highest_NQR_line_MHz": 2.31}, "O4": {"Vzz_1e21_V_per_m2": -12.5, "asymmetry": 0.52, "isotope": "17O", "quadrupole_coupling_size_MHz": 7.76, "highest_NQR_line_MHz": 2.22}, "O5": {"Vzz_1e21_V_per_m2": -13.8, "asymmetry": 0.29, "isotope": "17O", "quadrupole_coupling_size_MHz": 8.55, "highest_NQR_line_MHz": 2.52}, "O6": {"Vzz_1e21_V_per_m2": -14.5, "asymmetry": 0.8, "isotope": "17O", "quadrupole_coupling_size_MHz": 8.99, "highest_NQR_line_MHz": 2.46}, "O7": {"Vzz_1e21_V_per_m2": 11.3, "asymmetry": 0.73, "isotope": "17O", "quadrupole_coupling_size_MHz": 6.97, "highest_NQR_line_MHz": 1.93}, "O8": {"Vzz_1e21_V_per_m2": -11.5, "asymmetry": 0.8, "isotope": "17O", "quadrupole_coupling_size_MHz": 7.1, "highest_NQR_line_MHz": 1.94}, "O9": {"Vzz_1e21_V_per_m2": -12.9, "asymmetry": 0.82, "isotope": "17O", "quadrupole_coupling_size_MHz": 8.0, "highest_NQR_line_MHz": 2.18}, "O10": {"Vzz_1e21_V_per_m2": 15.8, "asymmetry": 0.62, "isotope": "17O", "quadrupole_coupling_size_MHz": 9.78, "highest_NQR_line_MHz": 2.76}, "O11": {"Vzz_1e21_V_per_m2": 11.4, "asymmetry": 0.7, "isotope": "17O", "quadrupole_coupling_size_MHz": 7.04, "highest_NQR_line_MHz": 1.96}, "O12": {"Vzz_1e21_V_per_m2": 16.0, "asymmetry": 0.61, "isotope": "17O", "quadrupole_coupling_size_MHz": 9.9, "highest_NQR_line_MHz": 2.79}}}, "ground_state": {"method": "r²SCAN+rVV10", "program": "dft", "energy_above_hull_meV_per_atom": 69, "magnetic_order": "none"}, "notes_on_the_results": {"notes": ["By Löwdin's projections, B's p orbital along the axis of Vzz holds 0.58 electrons, and the two across it 0.59 each on average. These counts move charge from anions to cations, so they compare only between sites with like neighbours, and to about 0.03 electron. In our tests an imbalance of under 0.2 electron followed the gradient poorly.", "Where the asymmetry is near 1, Vzz's sign and axis say little."]}, "run_times": {"this_property": ["r²SCAN+rVV10 single point with electric field gradients (31 atoms, 140 k-points): 21 s on 16 vCPUs (AMD EPYC).", "r²SCAN+rVV10 single point (31 atoms, 140 k-points): 31 s on 16 vCPUs (AMD EPYC).", "Together these used 14 vCPU-minutes."]}}